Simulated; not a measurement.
{"formula": "La2CoAgN", "space_group": "P4/mmm", "property": "altermagnetism and spin splitting", "method": {"name": "r²SCAN", "program": "dft", "known_error": "Its classing of a given order agreed with a second analysis for all 137 antiferromagnets in our tests, so it is as sure as the calculated order and structure."}, "notes": ["The remaining notes are on the crystal's structure and ground state.", "r²SCAN can give a metal moments that are too large, or that the real one lacks, and can choose the wrong order.", "r²SCAN puts the magnetic metals Cr, Fe and Co too low in energy beside many of their compounds, so this crystal's energy above the hull may be too high."], "structure": {"cell": {"a": 5.299, "c": 3.681}, "sites": [["La", "2e", 0, 0.5, 0.5], ["Co", "1a", 0, 0, 0], ["Ag", "1c", 0.5, 0.5, 0], ["N", "1b", 0, 0, 0.5]], "relaxed_in": "r²SCAN", "starting_structure": "a calculated one from the Alexandria database"}, "values": {"is_altermagnet": false, "largest_spin_moment_within_a_sphere_μB": 1.48}, "ground_state": {"method": "r²SCAN", "program": "dft", "energy_above_hull_meV_per_atom": 93, "magnetic_order": "antiferromagnetic"}, "notes_on_the_results": {"notes": ["In the calculated order, spins are parallel out to 3.68 Å, and opposed in half of the Co–Co pairs at 5.30 Å and in half at 6.45 Å. The real crystal's pattern can be another.", "It isn't an altermagnet, since a translation takes one spin's atoms to the other's, which makes the two spins' bands the same at every k-point. None of the orders that were searched is one."]}}